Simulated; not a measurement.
{"formula": "HgZnSe2", "space_group": "P-4m2", "property": "relaxed structure and formation energy", "method": {"name": "r²SCAN+rVV10", "program": "dft"}, "notes": ["A learned potential took the relaxation's first steps, and DFT finished it. No distortion of lower symmetry was looked for, except any that an order of spins or orbitals brings, so the crystal may be unstable against one.", "The values with spin–orbit coupling rest on a further run, with no atom moved. All the others leave it out.", "The hull is built from a list of measured and predicted phases of these elements, in the same method. Most of those were relaxed by a learned potential and then loosely by DFT, which in a few left the potential's cell as it was.", "The formation energy is relative to solid Hg, hcp Zn and trigonal Se."], "caution": "Some of these results are doubtful; see the notes after them.", "structure": {"cell": {"a": 4.135, "c": 5.965}, "sites": [["Hg", "1a", 0, 0, 0], ["Zn", "1c", 0.5, 0.5, 0.5], ["Se", "2g", 0, 0.5, 0.2772]], "relaxed_in": "r²SCAN+rVV10", "before_relaxation": {"source": "a calculated one from the Open Quantum Materials Database", "space_group": "P-4m2", "cell": {"a": 4.226, "c": 6.02}, "sites": [["Hg", "1a", 0, 0, 0], ["Zn", "1c", 0.5, 0.5, 0.5], ["Se", "2g", 0, 0.5, 0.2771]]}}, "values": {"formation_energy_eV_per_atom": -0.514, "energy_above_hull_meV_per_atom": 27, "cohesive_energy_eV_per_atom": 2.47, "band_gap_eV": 0.36, "gap_is_direct": true, "least_direct_gap_eV": 0.36, "density_g_per_cm3": 6.9, "volume_Å3_per_atom": 25.5, "magnetic_order": "none", "formation_energy_with_spin_orbit_eV_per_atom": -0.52, "band_gap_with_spin_orbit_eV": 0.26, "least_direct_gap_with_spin_orbit_eV": 0.26, "dimensions_of_bonding": 3, "is_polar": false, "nearest_neighbours_Å": {"Zn–Se": 2.46, "Hg–Se": 2.65}, "neighbours": {"Hg": "4 Se at 2.65 Å [HgSe₄ tetrahedron, angles 103 to 113°]", "Zn": "4 Se at 2.46 Å [ZnSe₄ tetrahedron, angles 107 to 115°]", "Se": "2 Zn at 2.46 Å and 2 Hg at 2.65 Å"}, "lowest_mixture_of_other_formulas": [{"formula": "HgSe", "space_group": "P3_221", "share_of_atoms": 0.5, "formation_energy_eV_per_atom": -0.254, "structure_is_from": "the Materials Project"}, {"formula": "ZnSe", "space_group": "F-43m", "share_of_atoms": 0.5, "formation_energy_eV_per_atom": -0.828, "structure_is_from": "the Materials Project"}], "energy_above_that_mixture_meV_per_atom": 27}, "notes_on_the_results": {"notes": ["With a gap as narrow as this crystal's, r²SCAN+rVV10 can put the wrong valley lowest, as it does in Ge.", "Through its 4 Se, Hg shares corners with 4 Hg (Hg–Se–Hg 103°) and 8 Zn. Through its 4 Se, Zn shares corners with 8 Hg and 4 Zn (Zn–Se–Zn 115°).", "Another structure of this formula, one from Alexandria in space group I-42d, lies 11 meV per atom below the crystal. That structure has a formation energy of −0.524 eV per atom and 25.4 Å³ per atom, and is listed with 8 atoms in its primitive cell. On its own mesh of k-points, that structure's gap is 0.4 eV in r²SCAN+rVV10 (a full calculation, which looks between those k-points, may find it up to 1 eV narrower, or closed).", "The HgSe in the mixture lies 24 meV per atom below its usual form, which is in space group F-43m (COD 9000047).", "The relaxed crystal is itself among the listed phases, one built by analogy.", "No moments survive from a start with parallel spins.", "The band gap is direct, at Γ.", "Spin–orbit coupling changes the gap by at most a third, and on average narrows the direct gaps by under a third of the least one, so the bands are taken not to be inverted by it.", "In r²SCAN+rVV10, a gap as narrow as this crystal's is often half the real one, or less."], "on_the_method": {"known_error": "On compounds with a large volume per atom in our tests, it missed measured formation enthalpies by 0.06 eV per atom and volumes by 1.7% on average. Its competing phases and elements may have used any of our builds. Put on one zero, their energies agreed within 0.13 meV per atom in nine of ten, but about one magnetic run in fifty ended in another state."}}, "run_times": {"relaxation_and_ground_state": ["The learned potential PET-MAD, first guess at the structure, which DFT may not use (4 atoms): 12 s on 4 vCPUs (Intel Xeon).", "r²SCAN+rVV10 single point, 6 runs (4 atoms): from 6 s (108 k-points, light settings) to 12 s (512 k-points) on 4 vCPUs (AMD EPYC), summing to 50 s.", "r²SCAN+rVV10 relaxation (4 atoms, 245 k-points, 5 steps): 12 s on 4 vCPUs (AMD EPYC).", "r²SCAN+rVV10 single point with band energies, 3 runs (4 atoms, 216 k-points): from 7 s (bands at 3 k-points) to 14 s (bands at 138 k-points) on 4 vCPUs (AMD EPYC), summing to 29 s.", "r²SCAN+rVV10+SOC single point with band energies (4 atoms, 108 k-points, bands at 9 k-points): 12 s on 4 vCPUs (AMD EPYC).", "r²SCAN+rVV10+SOC single point with band energies (4 atoms, 108 k-points, with a search for the band edges over many further k-points): 7 s on 16 vCPUs (AMD EPYC).", "Together these used 9.5 vCPU-minutes."]}}